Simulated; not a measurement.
{"material": "amorphous Ge₇Se₆₂Te₃₁", "family": "infrared chalcogenide glasses", "design": {"base": "Se", "second": "Te", "second_percent": 31, "third": "Ge", "third_percent": 7, "fourth": null, "fourth_percent": 0}, "nominal_atomic_percent": {"Ge": 7.0, "Se": 62.0, "Te": 31.0}, "method": "A learned potential (a NEP) made 4 melts of about 100 atoms at 1400 K. The DFT code then cooled them on r²SCAN+rVV10's own forces, from 1200 to 300 K at 14 K/ps under 0.3 GPa, at Γ, with large-core PAW datasets, a cutoff of 300 eV, a smearing of 0.15 eV, steps of 10 fs and a loose convergence of the electrons. It then relaxed the atoms and the volume at 0 K, with its usual datasets. The load was chosen to bring six trial glasses near their measured densities when a learned potential cooled them. So fast a quench leaves more disorder than a real glass has, and the composition may really crystallise or unmix. The DFT code calculated the cells in r²SCAN+rVV10 at Γ, without spin. A cell counts as relaxed if no force is over 0.15 eV/Å. A learned potential proposes how the ions follow a strain or a field, and directions in which it slides are pinned. That can leave one cell's modulus a fifth too high. The moduli are Voigt's averages, an upper bound. Neighbours are counted within 0.4 Å of the sum of their covalent radii but not across four-membered rings, and their means are over the atoms. The mean bond length averages each kind of bond's median. The formation energy is from the elements' crystals, in the same build and at the same cutoff but on their own k-meshes, with no correction. The electrons' responses are plain r²SCAN's. ε∞ and the Born charges are by perturbation theory, on a shifted 2×2×2 mesh. The spectrum is the DFT code's, of independent electrons on a 2×2×2 mesh, with the empty bands raised by HSE06's shift. Tauc's line is fitted where α is 100,000 to 400,000 per cm. The index is at 1550 nm, from that spectrum alone. The index leaves out the defects' absorption, below the Tauc gap or under 0.25 eV in r²SCAN. From that cut up to the foot of the range of Tauc's fit, or to 0.2 eV above the cut if that is higher, ε₂ is capped by a curve of Tauc's form, (1 − cut/E)², which is scaled to meet the spectrum there, so that ε₂ falls to zero with no step. That shape is a choice. The index's standard error holds the cut and the cap still. A nearly gapless cell's index can be a fifth from the others'. In plain r²SCAN the mean gap of the cells is 0.94 eV at Γ, but 0.82 eV on the spectrum's mesh, so a gap at Γ can overstate a cell's band gap.", "check_against_measurements": "None of these values has been checked against measurements.", "density_g_per_cm3": {"mean": 4.723, "standard_error": 0.038, "cells": 4}, "youngs_modulus_gpa": null, "refractive_index": {"mean": 3.065, "standard_error": 0.051, "cells": 4}, "static_dielectric_constant": {"mean": 13.545, "standard_error": 0.73, "cells": 4}, "tauc_gap_ev": {"mean": 1.153, "standard_error": 0.036, "cells": 4}, "mean_coordination": {"mean": 2.175, "standard_error": 0.017, "cells": 4}, "mean_bond_length_angstrom": {"mean": 2.493, "standard_error": 0.005, "cells": 4}, "formation_energy_ev_per_atom": {"mean": 0.028, "standard_error": 0.004, "cells": 4}, "reuss_lower_bound_on_youngs_modulus_gpa": null, "neighbours": {"Ge": {"Se": {"number": 3.679, "median_distance_angstrom": 2.389}, "Te": {"number": 0.286, "median_distance_angstrom": 2.648}}, "Se": {"Ge": {"number": 0.415, "median_distance_angstrom": 2.389}, "Se": {"number": 0.831, "median_distance_angstrom": 2.364}, "Te": {"number": 0.75, "median_distance_angstrom": 2.561}}, "Te": {"Ge": {"number": 0.065, "median_distance_angstrom": 2.648}, "Se": {"number": 1.5, "median_distance_angstrom": 2.561}, "Te": {"number": 0.565, "median_distance_angstrom": 2.783}}}, "spectrum": {"note": "Near and below the gap it includes the defect states that so fast a quench leaves. There one cell's transition can dominate, and so coarse a mesh can exaggerate it.", "photon_energy_ev": [0.2, 0.7, 1.2, 1.7, 2.2, 2.7, 3.2, 3.7, 4.2], "epsilon_2": [0.0, 0.0, 0.123, 3.162, 7.206, 9.525, 10.674, 10.011, 8.352]}, "each_cells_hse06_gap_between_levels_at_gamma_ev": [1.129, 1.587, 1.129, 1.517], "hse06_shift_of_the_spectrum_ev": 0.459, "each_cells_refractive_index": [3.184, 2.935, 3.051, 3.084], "notes_on_the_results": {"why_null": "Values of youngs_modulus_gpa and reuss_lower_bound_on_youngs_modulus_gpa that aren't known to be sound are left out.", "remarks": ["HSE06's highest filled and lowest empty levels at Γ may be a defect's.", "HSE06's shift is how much further apart it puts the six levels on each side of the gap, on average, than r²SCAN does.", "Tauc's line is fitted to the cells' mean r²SCAN spectrum of independent electrons, raised by HSE06's shift, where α is 100,000 to 400,000 cm⁻¹.", "The cells that have a spectrum have a mean density of 4.723 g/cm³.", "The index depends on the place and the shape of its cut. With a linear ramp from 0.2 eV below the cut to 0.2 eV above it, in place of the cap, it would be 3.065."]}, "run_times": ["melt and quench on a learned NEP in LAMMPS, and an anneal on PET-MAD-S 1.6, of which only 4 hot melts are used here, 6 runs (100 atoms): 1,064 to 1,256 s each on 4 vCPUs (AMD EPYC).", "r²SCAN+rVV10 dynamics in the DFT code, for one of a quench's four stages, 16 runs (100 atoms): 177 to 236 s each on one H100.", "r²SCAN+rVV10 relaxation, 4 runs (100 atoms): 186 to 434 s each on 8 vCPUs (Intel Xeon).", "r²SCAN optical spectrum and HSE06 levels in the DFT code, 4 runs (100 atoms): 143 to 198 s each on 16 vCPUs (AMD EPYC, Intel Xeon).", "r²SCAN+rVV10 elastic constants in the DFT code, with the ions' moves proposed by the learned potential PET-MAD-S 1.6, 4 runs (100 atoms): 246 to 490 s each on 16 vCPUs (AMD EPYC, Intel Xeon).", "r²SCAN response to a field in the DFT code, 4 runs (100 atoms): 22 to 32 s each on one H100.", "r²SCAN+rVV10 force constants in the DFT code, along moves proposed by the learned potential PET-MAD-S 1.6, 4 runs (100 atoms): 143 to 357 s each on 16 vCPUs (AMD EPYC, Intel Xeon)."]}